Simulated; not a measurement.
{"guest": "Sc", "face": "Rh(110)", "about": "Sc in place of Rh, from the face inwards. That bears on whether it gathers at the face of a growing film of Rh, or is buried in it.", "method": "Plane-wave PAW DFT in VASP 6.6.1, with its usual datasets at 450 eV. rev-vdW-DF2 made the structures, from the proposals of the learned potential PET-MAD. RPBE, BEEF-vdW and r²SCAN+rVV10 are single points on those, with all lengths scaled to each one's own lattice. The face is an ideal one, in a small cell with no other defect, and energies are electronic unless they say otherwise. The slab is Rh48, 9.3 Å thick with its lowest 12 atoms held, in a cell of 0.61 nm² by 22.9 Å. Its k-mesh is 3×3 for structures and 4×4 shifted for energies, which are extrapolated from a Gaussian smearing of 0.2 eV, and have a dipole correction. The slab's runs have no spin, and each state was tested for a magnet from one start in rev-vdW-DF2. Against rev-vdW-DF2's, lengths are +1.2% in RPBE, +1.2% in BEEF-vdW, -0.3% in r²SCAN+rVV10. The guest is counted from solid Sc, and the atom that it replaces from solid Rh.", "search": "One Rh atom was replaced in each of 4 of its planes. At each site, PET-MAD relaxed 32 starts up to 1.5 Å off the site, and DFT the lowest one or two that stayed within 2.4 Å of it and left the other atoms on theirs. Any structure in which whole planes of the film had slid was set aside, even if lower, since these values are for the unfaulted film. The guest may be lower between the atoms, on top of the face, or where a neighbour has filled the site, none of which is sought here, and nor is any barrier.", "known_errors": ["Our check against measurements, mostly quoted ones, had only lone atoms in pure metals, with no halogen and only two on a lattice site. It added the interstitials' zero-point energies. For the deepest H's energy against the enthalpy of solution in the bulk, in 14 cases (H), rev-vdW-DF2 was off by a mean 0.11 eV (24% of their mean size), and by 21% in the changes between them, which met our mark. The first figure is 42% in RPBE, 52% in BEEF-vdW and 23% in r²SCAN+rVV10. For the face's state against the deepest, beside the enthalpy of segregation, in 15 cases (C, S, Si and H), rev-vdW-DF2 was off by a mean 0.29 eV (23% of their mean size), and by 56% in the changes between them, which missed our mark. The first figure is 25% in RPBE, 25% in BEEF-vdW and 30% in r²SCAN+rVV10. Those on a lattice site were off by 0.70 eV (50%) and 0.75 eV (79%), against measurements that we had marked beforehand as weak.", "In random samples, the differences between a case's states and tops moved by a mean 0.01 eV (1% of their mean size) and at most 0.10 eV, in 174 cases, with two more k-points each way in rev-vdW-DF2. Lone atoms' formation energies then moved by a mean 0.01 eV (1% of their mean size) and at most 0.14 eV, in 171 cases. The Bader charges' grid wasn't tested.", "Our DFT code, a second code with its own datasets, differed on the energies between states and tops by a mean 0.02 eV (1% of their mean size) and at most 0.14 eV, in 122 cases, and in r²SCAN+rVV10 by a mean 0.02 eV (1% of their mean size) and at most 0.15 eV, in 122 cases. It didn't repeat the formation energies.", "On lattice sites, a larger slab moved those differences in rev-vdW-DF2 by a mean 0.11 eV (13% of their mean size) and at most 0.53 eV, in 18 cases, and the formation energies by a mean 0.09 eV (5% of their mean size) and at most 0.59 eV, in 20 cases.", "Between the atoms, a larger slab moved those differences in rev-vdW-DF2 by a mean 0.08 eV (4% of their mean size) and at most 0.37 eV, in 9 cases, and the formation energies by a mean 0.05 eV (4% of their mean size) and at most 0.20 eV, in 9 cases.", "With three times the starts, on the same potential, 1 of 119 states and 1 of 15 tops were new or over 0.05 eV lower."], "sites": [{"site_under_the_outermost_atoms_Å": 0.0, "the_guest_lies": "in the site", "formation_energy_eV": {"rev-vdW-DF2": -3.04, "RPBE": -2.7, "BEEF-vdW": -2.83, "r²SCAN+rVV10": -3.18, "range": "0.48 eV, 16% of their mean size", "signs": "agree"}, "energy_over_that_at_5.2_Å_eV": {"rev-vdW-DF2": -0.9, "RPBE": -0.69, "BEEF-vdW": -0.61, "r²SCAN+rVV10": -0.95, "range": "0.34 eV, 43% of their mean size", "signs": "agree"}, "in_rev-vdW-DF2": {"move_off_the_site_Å": 0.24, "height_over_the_clean_face's_outermost_atoms_Å": 0.24, "nearest_neighbours_Å": {"Rh": [2.71, 2.72, 2.72, 2.72, 2.73, 2.73, 2.81]}, "bader_charge_e": 1.43, "largest_move_of_a_film_atom_Å": 0.03, "it_and_its_neighbours_Å": "Sc 0.00 0.00 0.24; Rh -1.33 -1.89 -1.18; Rh 1.33 1.89 -1.18; Rh -2.22 0.63 -1.20; Rh 2.22 -0.63 -1.20; Rh -0.91 2.57 0.01; Rh 0.91 -2.57 0.01; Rh 0.00 0.00 -2.57"}}, {"site_under_the_outermost_atoms_Å": 1.2, "the_guest_lies": "in the site", "formation_energy_eV": {"rev-vdW-DF2": -2.49, "RPBE": -2.32, "BEEF-vdW": -2.51, "r²SCAN+rVV10": -2.62, "range": "0.30 eV, 12% of their mean size", "signs": "agree"}, "energy_over_that_at_5.2_Å_eV": {"rev-vdW-DF2": -0.35, "RPBE": -0.31, "BEEF-vdW": -0.29, "r²SCAN+rVV10": -0.39, "range": "0.10 eV, 30% of their mean size", "signs": "agree"}, "in_rev-vdW-DF2": {"move_off_the_site_Å": 0.17, "height_over_the_clean_face's_outermost_atoms_Å": -1.03, "nearest_neighbours_Å": {"Rh": [2.64, 2.64, 2.65, 2.65, 2.7, 2.7, 2.8, 2.8, 2.8, 2.8, 2.9]}, "bader_charge_e": 1.44, "largest_move_of_a_film_atom_Å": 0.11, "it_and_its_neighbours_Å": "Sc 0.00 0.00 -1.03; Rh 1.42 1.94 0.06; Rh -1.42 -1.94 0.06; Rh 2.33 -0.62 0.05; Rh -2.33 0.62 0.05; Rh 0.90 -2.54 -1.17; Rh -0.90 2.54 -1.17; Rh 1.35 1.91 -2.57; Rh -1.35 -1.91 -2.57; Rh 2.25 -0.64 -2.58; Rh -2.25 0.64 -2.58; Rh 0.00 0.00 -3.93"}}, {"site_under_the_outermost_atoms_Å": 4.0, "the_guest_lies": "in the site", "formation_energy_eV": {"rev-vdW-DF2": -2.26, "RPBE": -2.14, "BEEF-vdW": -2.32, "r²SCAN+rVV10": -2.37, "range": "0.23 eV, 10% of their mean size", "signs": "agree"}, "energy_over_that_at_5.2_Å_eV": {"rev-vdW-DF2": -0.12, "RPBE": -0.12, "BEEF-vdW": -0.1, "r²SCAN+rVV10": -0.13, "range": "0.03 eV, 26% of their mean size", "signs": "agree"}, "in_rev-vdW-DF2": {"move_off_the_site_Å": 0.1, "height_over_the_clean_face's_outermost_atoms_Å": -3.86, "nearest_neighbours_Å": {"Rh": [2.69, 2.69, 2.7, 2.7, 2.71, 2.71, 2.71, 2.71, 2.71, 2.71, 2.73, 2.78]}, "bader_charge_e": 1.44, "largest_move_of_a_film_atom_Å": 0.09, "it_and_its_neighbours_Å": "Sc 0.00 0.00 -3.86; Rh -0.90 2.53 -3.94; Rh 0.90 -2.53 -3.94; Rh -1.37 -1.93 -2.55; Rh 1.37 1.93 -2.55; Rh -2.28 0.63 -2.55; Rh 2.28 -0.63 -2.55; Rh 1.35 1.91 -5.23; Rh -1.35 -1.91 -5.23; Rh 2.25 -0.63 -5.23; Rh -2.25 0.63 -5.23; Rh 0.00 0.00 -1.12; Rh 0.00 0.00 -6.64"}}, {"site_under_the_outermost_atoms_Å": 5.2, "the_guest_lies": "in the site", "formation_energy_eV": {"rev-vdW-DF2": -2.14, "RPBE": -2.01, "BEEF-vdW": -2.22, "r²SCAN+rVV10": -2.23, "range": "0.22 eV, 10% of their mean size", "signs": "agree"}, "in_rev-vdW-DF2": {"move_off_the_site_Å": 0.03, "height_over_the_clean_face's_outermost_atoms_Å": -5.26, "nearest_neighbours_Å": {"Rh": [2.66, 2.69, 2.69, 2.69, 2.69, 2.7, 2.7, 2.72, 2.72, 2.73, 2.73, 2.74]}, "bader_charge_e": 1.43, "largest_move_of_a_film_atom_Å": 0.08, "it_and_its_neighbours_Å": "Sc 0.00 0.00 -5.26; Rh 0.00 0.00 -7.92; Rh -0.90 2.53 -5.22; Rh 0.90 -2.53 -5.22; Rh -1.35 -1.91 -3.92; Rh 1.35 1.91 -3.92; Rh 2.25 -0.64 -3.91; Rh -2.25 0.64 -3.91; Rh 1.36 1.92 -6.63; Rh -1.36 -1.92 -6.63; Rh -2.27 0.64 -6.63; Rh 2.27 -0.64 -6.63; Rh 0.00 0.00 -2.52"}}], "doubts": ["Some of these results are doubtful; see the notes after them."], "notes_on_the_results": {"doubts": ["The state at 5.2 Å may be a magnet, as its test with spin gave no usable energy."]}, "run_times": ["rev-vdW-DF2 single points on a crystal at several volumes in VASP, 2 runs (1 to 2 atoms): 361 to 442 s each on 16 vCPUs (AMD EPYC).", "RPBE single points on a crystal at several volumes in VASP, 2 runs (1 to 2 atoms): 28 to 56 s each on 16 vCPUs (AMD EPYC, Intel Xeon).", "BEEF-vdW single points on a crystal at several volumes in VASP, 2 runs (1 to 2 atoms): 242 to 589 s each on 16 vCPUs (AMD EPYC, Intel Xeon).", "r²SCAN+rVV10 single points on a crystal at several volumes in VASP, 2 runs (1 to 2 atoms): 82 to 231 s each on 16 vCPUs (AMD EPYC).", "a search with the learned potential PET-MAD, 5 runs (48 atoms): 45 to 74 s each on 16 vCPUs (AMD EPYC).", "rev-vdW-DF2 relaxation of a slab in VASP, with the learned potential PET-MAD choosing the steps, 6 runs (48 atoms): 726 to 1,312 s each on 16 vCPUs (AMD EPYC, Intel Xeon).", "rev-vdW-DF2 single point on a slab in VASP, with Bader's charges by critic2, 5 runs (48 atoms): 733 to 844 s each on 16 vCPUs (AMD EPYC, Intel Xeon).", "RPBE, BEEF-vdW and r²SCAN+rVV10 single points on a slab in VASP, 5 runs (48 atoms): 1,880 to 3,621 s each on 16 vCPUs (AMD EPYC, Intel Xeon).", "rev-vdW-DF2 test for spin in VASP, 5 runs (48 atoms): 2,269 to 7,636 s each on 16 vCPUs (AMD EPYC, Intel Xeon)."]}